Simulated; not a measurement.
{"formula": "Li3Tl3MnCl8", "space_group": "R-3m", "property": "effective masses", "method": {"name": "r²SCAN+U+rVV10 without spin–orbit coupling or phonons, as the bare bands' conductivity masses, averaged over each edge's carriers at 300 K", "program": "The DFT code and BoltzTraP2 26.3.1", "known_error": "We have no test on magnets, whose masses depend strongly on the functional and the U."}, "notes": ["A carrier's mass is the harmonic mean over directions.", "The distance to the next band is the least at one k-point, among the states within 0.1 eV of the edge.", "The masses are averaged over magnetic domains.", "Spin–orbit coupling on its heavy atoms can change the masses markedly.", "The moments are held in their order, which a real crystal may have lost at 300 K. Another order, even of nearly the same energy, can halve or double a heavy mass.", "These masses can depend strongly on the U, and with the same U two codes differed by a quarter in one of our tests. Real carriers in such a crystal may hop as small polarons, which are left out.", "The remaining notes are on the crystal's structure and ground state.", "In our tests on five chlorides and bromides, the gap in r²SCAN with a U was up to 1.5 eV too narrow.", "With spin–orbit coupling a gap in r²SCAN+U+rVV10 is usually too narrow, so it needn't be nearer the real one than the gap without.", "r²SCAN+U+rVV10 can choose the wrong magnetic order, or give one to a crystal that really has none."], "caution": "Some of these results are doubtful; see the notes after them.", "structure": {"cell": {"a": 7.52, "c": 22.056}, "sites": [["Li", "9d", 0.5, 0, 0.5], ["Tl", "9e", 0.5, 0, 0], ["Mn", "3b", 0, 0, 0.5], ["Cl", "6c", 0, 0, 0.2294], ["Cl", "18h", 0.1647, 0.8353, 0.5632]], "relaxed_in": "r²SCAN+U+rVV10 (U = 1.7 eV on Mn)", "starting_structure": "a calculated one from the Alexandria database"}, "values": {"electron_mass_mₑ": 0.44, "electron_masses_by_direction_mₑ": {"in the ab plane": 0.41, "along c": 0.51}, "electron_density_of_states_mass_mₑ": 0.43, "effective_density_of_conduction_states_at_300_K_per_cm3": 7.2e+18, "distance_to_the_next_conduction_band_of_its_spin_eV": 0.76, "hole_mass_mₑ": 2.3, "hole_masses_by_direction_mₑ": {"in the ab plane": 2.5, "along c": 2.1}, "hole_density_of_states_mass_mₑ": 5.0, "effective_density_of_valence_states_at_300_K_per_cm3": 2.8e+20, "distance_to_the_next_valence_band_of_its_spin_eV": 0.0}, "ground_state": {"method": "r²SCAN+U+rVV10", "program": "dft", "energy_above_hull_meV_per_atom": 52, "magnetic_order": "antiferromagnetic"}, "notes_on_the_results": {"notes": ["HSE06 puts a band edge in another valley, so the masses may differ from these.", "The magnetic cell is twice as large as the crystal's primitive cell. That folds the bands, so the next band can be the same one, brought from another wavevector.", "The remaining notes are on the crystal's structure and ground state.", "The spins lie 7.5 Å or more apart and hardly couple, so they would be paramagnetic at all but the lowest temperatures."]}, "run_times": {"this_property": ["r²SCAN+U+rVV10 single point with band energies, 6 runs (30 atoms, 64 k-points, spin-polarised): from 54 s (bands at 26 k-points) to 5.6 min (bands at 320 k-points) on 16 vCPUs (Intel Xeon), summing to 16 min.", "BoltzTraP2, band interpolation and Boltzmann transport (30 atoms, 18 bands, 706 irreducible k-points): 17 s on 4 vCPUs (AMD EPYC).", "Together these used 4.4 vCPU-hours."]}}